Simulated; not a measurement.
{"material": "amorphous SiO₂/largely crystalline HfO₂ with an oxide layer of Lu, at 3.6×10¹⁴ cations/cm²", "family": "thinner and thicker dipole layers between amorphous silica and largely crystalline hafnia", "design": {"dopant": "Lu", "codopant": null, "share": 50, "cations": 4}, "added_cations_1e14_per_cm2": {"Lu": 3.63}, "method": "Learned potentials made this structure. NEP89 quenched the two films, and PET-MAD relaxed them, and then, with every mass set to 25 u, melted the middle of the stack at 5000 K, held it at 3200 K for 4.5 ps, cooled it to 1400 K in 9 ps and then to 100 K, and relaxed it. r²SCAN at 500 eV (PAW, Γ point, dipole correction) then relaxed it for up to 12 steps, towards 0.12 eV/Å. Atoms tagged 0 stayed where the potentials put them, and those tagged 2 moved as one body. The undoped stacks' and crystalline oxides' values were calculated beforehand in the DFT code, with the same PAW files. A threshold shift is the vacuum step of a blank, which is the same stack with a layer of HfO₂, less this stack's. The blank's layer has as many cations as this one. What HSE06 adds to the blank is taken from a blank with eight. No cell was tested for whether bonds still join the silica to the hafnia.", "check_against_measurements": "At this dose the method failed its check. With La, Al and Y, mean shifts from the blank were 0.165 V off, where predicting no shift gives 0.166, though the three came out in the measured order. From the stack with no layer, which wasn't the check's zero, they were 0.05 V off. The measured values were interpolated or scaled from other doses, and the other elements and quantities are unchecked at this one. No measured shift was compared for Lu.", "limits": "There is no silicon channel, gate metal or fixed charge, and the layer was put at the interface by hand. The potentials have no explicit long-range electrostatics. PET-MAD's energies favour large dipoles more than r²SCAN's do, so it probably exaggerates differences between layers. The slab's free faces can set its gap. The melt's height is fixed by an assumed volume for each oxide, which the added thickness mostly repeats.", "note": "This is one small glass. Its step scatters from glass to glass by 0.6 to 1.2 V, depending on the layer, so only the mean of many is a prediction. A state's shares are as the DFT code divides it among the atoms, and another division would give other shares.", "zero_of_the_shifts": "The blank only adds HfO₂ to HfO₂, which should shift nothing, yet its vacuum step lies 0.21 ± 0.05 V from that of the stack with no layer, for an unknown cause. So the zero of these shifts is unsure by about that much, and those from the blank were mostly more negative than the measured ones. This layer's mean shift is negative from the blank and positive from the stack with no layer, so the calculation doesn't show which way it moves a threshold.", "threshold_shift_of_all_cells_V": {"mean": -0.047, "standard_error": 0.087, "cells": 128, "mean_from_the_stack_with_no_layer": 0.166}, "r2SCAN": {"vacuum_step_hafnia_less_silica_eV": -1.411, "slab_gap_eV": 3.752, "highest_filled_state_shares": {"O": 0.91, "Si": 0.01, "Hf": 0.03, "Lu": 0.05}, "lowest_empty_state_shares": {"O": 0.46, "Si": 0.0, "Hf": 0.53, "Lu": 0.0}, "threshold_shift_V": -0.131, "largest_force_left_eV_per_angstrom": 0.075, "dopants": {"Lu": {"effective_coordination_number": 4.95, "oxygen_bond_angstrom": 2.192, "share_of_its_oxygens_on_Si": 0.74, "share_of_its_oxygens_on_Hf": 0.42}}, "Si_O_Si_bridges": 40, "oxygens_on_one_Si": 17, "O_O_bonds": 0}, "structure_from_the_learned_potentials": {"cell_angstrom": [10.5, 10.5, 28.0], "elements": "O Si Si Si O O O Si O O O O O O O Si O O Si Si O O Si O O Si O O Si O Si O Si O Si O O O Si O O O O O Si Si O O O Si O O O O Si O O Si O O O O O Si O Si O Si Si Si O O O O O Hf O Hf O O Hf Hf Hf Hf Hf O O O Hf O O O O Hf O Hf O O O O O O O O O O O O O Hf O Hf Hf O Hf Hf O O O O Hf Hf O O O Hf O O Hf O Hf Hf Hf O O O Hf O O O O Hf O O O Lu O O Lu O Lu Lu O O", "tags": "1110101001101010110001001000111010000111111011110110101010000101001110101111211111112121212222212212122212221221222111112111222111222211221221211111111111", "positions_angstrom": [[9.518, 5.383, 14.151], [3.756, 2.04, 12.443], [1.528, 7.592, 11.908], [6.634, 8.382, 7.542], [2.914, 2.179, 13.786], [3.826, 2.789, 8.857], [6.345, 9.114, 11.602], [9.465, 2.589, 8.309], [0.504, 2.255, 7.846], [2.622, 5.642, 14.724], [0.444, 7.297, 10.812], [0.215, 10.23, 7.803], [4.977, 7.07, 13.673], [9.564, 5.928, 6.122], [5.338, 2.07, 12.783], [0.152, 10.073, 6.168], [3.328, 0.666, 11.664], [5.724, 4.858, 11.667], [8.408, 1.641, 5.873], [4.251, 2.934, 7.317], [5.741, 6.997, 7.544], [7.352, 0.76, 16.672], [5.97, 5.375, 7.464], [7.142, 5.053, 6.401], [5.684, 7.054, 10.306], [5.689, 0.572, 6.135], [8.088, 7.968, 6.998], [10.138, 7.206, 8.432], [1.845, 0.037, 11.361], [2.887, 6.738, 12.112], [5.537, 5.414, 10.196], [8.391, 1.663, 7.507], [3.102, 3.803, 9.945], [6.766, 9.087, 8.984], [2.854, 0.858, 6.18], [1.548, 0.157, 5.508], [4.211, 0.313, 5.465], [1.276, 0.717, 10.03], [9.708, 6.752, 9.944], [7.631, 2.535, 14.205], [3.926, 5.194, 9.796], [10.206, 1.241, 14.687], [1.487, 3.916, 9.938], [4.683, 4.481, 7.018], [6.863, 8.229, 10.387], [6.168, 7.447, 14.713], [0.8, 7.789, 13.349], [9.574, 2.607, 9.918], [3.076, 2.492, 6.255], [6.068, 2.368, 14.231], [9.684, 5.183, 10.304], [6.43, 4.784, 8.9], [8.323, 7.48, 10.403], [9.149, 4.119, 7.913], [5.492, 4.697, 16.15], [2.651, 0.53, 7.791], [6.02, 8.92, 15.475], [9.586, 7.378, 6.899], [9.504, 0.503, 5.474], [8.792, 3.213, 5.474], [6.974, 1.133, 5.284], [3.421, 3.342, 11.511], [6.045, 9.573, 6.629], [5.889, 10.338, 16.342], [5.433, 1.809, 7.171], [8.686, 4.574, 6.419], [0.736, 0.121, 12.529], [0.251, 10.326, 14.045], [10.468, 3.792, 10.67], [1.196, 0.878, 8.424], [5.313, 3.893, 14.654], [10.424, 8.464, 6.002], [0.592, 7.109, 15.974], [2.815, 2.39, 16.587], [3.202, 7.945, 16.632], [2.324, 7.754, 14.911], [10.325, 1.32, 20.901], [3.302, 8.707, 18.402], [4.96, 7.892, 19.045], [0.285, 3.53, 16.139], [7.078, 0.65, 18.872], [10.427, 3.333, 18.116], [10.242, 6.821, 17.807], [6.958, 7.518, 17.928], [6.825, 5.099, 22.289], [1.335, 8.009, 18.926], [5.077, 9.051, 22.654], [6.609, 3.747, 16.828], [5.077, 7.683, 21.183], [8.52, 7.118, 16.554], [3.321, 3.848, 20.704], [6.825, 6.567, 20.895], [10.329, 3.848, 20.706], [10.325, 5.097, 22.292], [3.323, 1.319, 20.898], [7.29, 4.215, 18.612], [5.072, 3.802, 22.654], [1.578, 9.048, 22.655], [4.084, 4.707, 16.901], [10.324, 6.567, 20.899], [1.611, 2.593, 19.061], [1.577, 3.801, 22.666], [1.574, 0.99, 22.716], [8.575, 0.994, 22.715], [2.218, 0.006, 18.55], [8.572, 6.246, 22.713], [6.832, 3.846, 20.706], [5.076, 0.992, 22.708], [7.553, 7.413, 13.971], [5.076, 2.433, 21.182], [6.833, 9.096, 20.7], [9.262, 0.232, 16.223], [1.575, 7.682, 21.181], [1.574, 6.244, 22.713], [8.576, 7.684, 21.181], [2.177, 4.455, 16.293], [5.458, 1.052, 15.123], [8.614, 7.545, 19.051], [5.989, 6.286, 15.9], [1.39, 9.859, 15.114], [10.325, 10.344, 22.286], [3.301, 1.698, 18.353], [1.142, 5.178, 17.877], [6.266, 5.816, 18.487], [3.327, 6.568, 20.899], [6.828, 10.348, 22.285], [10.327, 9.097, 20.699], [8.379, 2.471, 19.006], [9.416, 7.187, 14.655], [8.732, 10.413, 19.268], [1.574, 2.435, 21.19], [8.577, 2.437, 21.188], [3.324, 10.344, 22.285], [8.58, 3.802, 22.665], [9.446, 9.433, 14.479], [0.044, 3.427, 12.205], [3.324, 5.097, 22.29], [6.829, 1.319, 20.896], [9.105, 4.947, 18.216], [5.077, 6.244, 22.716], [8.579, 9.051, 22.656], [0.179, 10.056, 18.868], [3.324, 9.096, 20.698], [10.288, 1.255, 17.58], [5.233, 1.989, 19.025], [4.408, 8.566, 12.188], [4.329, 0.035, 17.065], [10.01, 9.179, 17.267], [3.154, 0.619, 15.187], [3.491, 9.234, 13.956], [9.616, 3.344, 14.082], [4.131, 5.156, 13.031], [2.275, 8.966, 11.272], [6.41, 9.532, 17.831]]}, "structure_after_r2SCAN": {"cell_angstrom": [10.5, 10.5, 28.0], "elements": "O Si Si Si O O O Si O O O O O O O Si O O Si Si O O Si O O Si O O Si O Si O Si O Si O O O Si O O O O O Si Si O O O Si O O O O Si O O Si O O O O O Si O Si O Si Si Si O O O O O Hf O Hf O O Hf Hf Hf Hf Hf O O O Hf O O O O Hf O Hf O O O O O O O O O O O O O Hf O Hf Hf O Hf Hf O O O O Hf Hf O O O Hf O O Hf O Hf Hf Hf O O O Hf O O O O Hf O O O Lu O O Lu O Lu Lu O O", "tags": "1110101001101010110001001000111010000111111011110110101010000101001110101111211111112121212222212212122212221221222111112111222111222211221221211111111111", "positions_angstrom": [[9.99, 5.404, 14.201], [3.945, 2.049, 12.425], [1.734, 7.633, 11.871], [6.634, 8.382, 7.542], [3.168, 2.072, 13.811], [3.826, 2.789, 8.857], [6.567, 9.161, 11.597], [9.465, 2.589, 8.309], [0.504, 2.255, 7.846], [3.077, 5.721, 14.757], [0.608, 7.283, 10.819], [0.215, 10.23, 7.803], [5.324, 7.16, 13.605], [9.564, 5.928, 6.122], [5.536, 2.128, 12.722], [0.152, 10.073, 6.168], [3.497, 0.729, 11.559], [5.929, 4.85, 11.635], [8.408, 1.641, 5.873], [4.251, 2.934, 7.317], [5.741, 6.997, 7.544], [7.862, 0.985, 16.645], [5.97, 5.375, 7.464], [7.142, 5.053, 6.401], [5.811, 7.075, 10.336], [5.689, 0.572, 6.135], [8.088, 7.968, 6.998], [10.138, 7.206, 8.432], [2.008, 0.084, 11.332], [3.111, 6.807, 12.118], [5.63, 5.435, 10.205], [8.391, 1.663, 7.507], [3.181, 3.818, 9.976], [6.766, 9.087, 8.984], [2.854, 0.858, 6.18], [1.548, 0.157, 5.508], [4.211, 0.313, 5.465], [1.329, 0.721, 10.027], [9.832, 6.762, 9.967], [7.921, 2.69, 13.964], [4.009, 5.214, 9.851], [10.501, 1.296, 14.775], [1.572, 3.928, 9.919], [4.683, 4.481, 7.018], [7.007, 8.248, 10.38], [6.539, 7.563, 14.625], [1.09, 7.859, 13.344], [9.619, 2.63, 9.918], [3.076, 2.492, 6.255], [6.376, 2.466, 14.103], [9.785, 5.196, 10.324], [6.43, 4.784, 8.9], [8.458, 7.511, 10.41], [9.149, 4.119, 7.913], [5.948, 4.802, 16.054], [2.651, 0.53, 7.791], [6.408, 9.085, 15.28], [9.586, 7.378, 6.899], [9.504, 0.503, 5.474], [8.792, 3.213, 5.474], [6.974, 1.133, 5.284], [3.533, 3.368, 11.54], [6.045, 9.573, 6.629], [6.488, 10.449, 16.237], [5.433, 1.809, 7.171], [8.686, 4.574, 6.419], [0.954, 0.171, 12.547], [0.572, 10.415, 14.094], [10.56, 3.79, 10.648], [1.196, 0.878, 8.424], [5.627, 3.977, 14.584], [10.424, 8.464, 6.002], [1.066, 7.156, 15.924], [3.431, 2.44, 16.544], [3.677, 8.225, 16.517], [2.709, 7.821, 14.868], [11.028, 1.47, 20.838], [3.968, 8.851, 18.327], [5.668, 8.065, 18.971], [0.842, 3.564, 16.154], [7.683, 0.648, 18.831], [11.002, 3.375, 18.118], [10.794, 6.86, 17.763], [7.58, 7.518, 17.988], [7.528, 5.249, 22.226], [2.071, 8.135, 18.916], [5.779, 9.201, 22.591], [7.156, 3.9, 16.617], [5.779, 7.833, 21.12], [9.031, 7.128, 16.56], [4.023, 3.998, 20.641], [7.527, 6.716, 20.832], [11.031, 3.998, 20.644], [11.027, 5.247, 22.229], [4.025, 1.469, 20.835], [7.798, 4.16, 18.462], [5.774, 3.951, 22.591], [2.28, 9.197, 22.592], [4.607, 4.761, 16.93], [11.026, 6.717, 20.836], [2.289, 2.723, 19.004], [2.279, 3.95, 22.603], [2.276, 1.14, 22.653], [9.277, 1.144, 22.652], [2.927, 0.146, 18.503], [9.274, 6.395, 22.65], [7.534, 3.996, 20.643], [5.778, 1.142, 22.645], [7.956, 7.435, 13.936], [5.778, 2.583, 21.12], [7.535, 9.246, 20.637], [9.763, 0.211, 16.38], [2.277, 7.832, 21.118], [2.276, 6.394, 22.65], [9.278, 7.834, 21.118], [2.695, 4.491, 16.292], [5.92, 1.151, 15.06], [9.274, 7.623, 19.039], [6.373, 6.406, 15.827], [1.764, 9.966, 15.104], [11.027, 10.494, 22.224], [3.99, 1.871, 18.303], [1.706, 5.259, 17.864], [6.853, 5.808, 18.492], [4.029, 6.718, 20.836], [7.53, 10.497, 22.222], [11.03, 9.246, 20.636], [9.045, 2.538, 18.951], [9.811, 7.217, 14.635], [9.395, 10.501, 19.052], [2.277, 2.585, 21.127], [9.279, 2.587, 21.125], [4.027, 10.494, 22.222], [9.282, 3.952, 22.602], [9.818, 9.482, 14.607], [0.239, 3.408, 12.17], [4.026, 5.246, 22.227], [7.531, 1.468, 20.833], [9.635, 4.964, 18.144], [5.779, 6.394, 22.653], [9.281, 9.2, 22.594], [0.921, 10.127, 18.804], [4.027, 9.246, 20.636], [10.987, 1.279, 17.546], [5.98, 2.224, 18.95], [4.625, 8.618, 12.106], [5.047, 0.138, 17.143], [10.691, 9.156, 17.302], [3.62, 0.588, 15.23], [3.802, 9.32, 13.873], [9.934, 3.356, 14.084], [4.408, 5.23, 13.02], [2.436, 9.01, 11.212], [7.243, 9.524, 17.582]]}, "run_times": ["melt and quench of 2 cells with the learned potential PET-MAD, 64 runs (154 atoms): 1,735 to 4,875 s each on 4 vCPUs (AMD EPYC, Intel Xeon).", "r²SCAN relaxation, 128 runs (154 atoms): 93 to 988 s each on 16 vCPUs (AMD EPYC, Intel Xeon).", "HSE06 single point, 4 runs (154 atoms): 385 to 633 s each on 16 vCPUs (AMD EPYC, Intel Xeon)."]}